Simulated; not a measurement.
{"formula": "Ba2Ti3O8", "space_group": "C2/m", "property": "surface energy and band edges", "of": {"face": "(1 1 0)", "termination": "O, with O at 0.54 Å and BaTi at 0.72 Å beneath it as cut"}, "method": {"name": "r²SCAN on a slab, with HSE06 for the band edges that are marked so", "program": "dft", "known_error": "In our tests on ten faces, ionisation energies were on average 0.4 eV off in HSE06 and 0.8 in r²SCAN, and up to 1.1 and 1.7 too low (MgO), and seven faces' affinities 0.3 and 0.4 eV off on average, and up to 0.9 and 1.2; the surface energy is untested."}, "notes": ["The cut breaks 5.8 Ba–O (2.55 Å) and 5.8 Ti–O (1.92 Å) bonds per nm², for the two new faces together.", "The slab is bare and stoichiometric. A learned potential (PET-OMat) chose its cut and starting positions, from which r²SCAN relaxed it, with its middle held. A reconstruction may have been missed.", "The remaining notes are on the crystal's structure and ground state.", "In a wide-gap oxide of Ti, V, Nb, Ta, Mo or W, the gap in r²SCAN is typically 0 to 15% below the measured edge of absorption, by our tests."], "caution": "Some of these results are doubtful; see the notes after them.", "values": {"surface_energy_J_per_m2": 0.54, "ionisation_energy_eV": 5.06, "electron_affinity_eV": 1.97, "ionisation_energy_hse06_eV": 5.76, "electron_affinity_hse06_eV": 1.44, "gap_at_face_eV": 3.09, "tensile_surface_stress_averaged_over_directions_N_per_m": 1.1, "outer_atoms_move_out_from_slab_middle_A": {"O": -0.4}}, "structure": {"cell": {"a": 12.451, "b": 6.184, "c": 5.179, "beta": 109.71}, "sites": [["Ba", "4i", 0.2776, 0, 0.8266], ["Ti", "2a", 0, 0, 0], ["Ti", "4h", 0, 0.264, 0.5], ["O", "4i", 0.09, 0, 0.3957], ["O", "4i", 0.4026, 0, 0.5192], ["O", "8j", 0.0881, 0.2157, 0.8802]], "relaxed_in": "r²SCAN", "starting_structure": "a calculated one from the Alexandria database", "slab": {"atoms": 39, "thickness_A": 16.4, "surface_cell": {"a": 5.18, "b": 6.95, "gamma": 107.6}}}, "ground_state": {"method": "r²SCAN", "program": "dft", "energy_above_hull_meV_per_atom": 77, "magnetic_order": "none"}, "notes_on_the_results": {"notes": ["The surface energy isn't converged with thickness: a thinner slab gives 0.59 J/m²."]}, "run_times": {"this_property": ["The learned potential PET-OMat, first guess at the structure, which DFT may not use (13 atoms): 12 s on 4 vCPUs (AMD EPYC).", "The learned potential PET-OMat, screening and relaxations of candidate slabs, 3 runs (at most 128 atoms): from 60 s (1 face) to 9.2 min (16 faces) on 16 vCPUs (AMD EPYC), summing to 11 min.", "r²SCAN relaxation in a fixed cell, 6 runs (cell with vacuum): from 14 s (26 atoms, 12 k-points, 6 steps) to 58 s (78 atoms, 6 k-points, 10 steps) on 16 vCPUs (AMD EPYC), summing to 2.7 min.", "r²SCAN single point, 5 runs (cell with vacuum): from 13 s (52 atoms, 4 k-points) to 26 s (78 atoms, 9 k-points) on 16 vCPUs (AMD EPYC), summing to 85 s.", "r²SCAN single point, 7 runs: from 12 s (13 atoms, 60 k-points) to 34 s (26 atoms, 16 k-points, cell with vacuum) on 4 vCPUs (AMD EPYC), summing to 2.2 min.", "r²SCAN single point with band energies, 3 runs (cell with vacuum): from 26 s (39 atoms, 16 k-points, bands at 22 k-points) to 59 s (78 atoms, 9 k-points, bands at 20 k-points) on 16 vCPUs (AMD EPYC), summing to 1.9 min.", "r²SCAN single point with band energies, 2 runs (13 atoms, bands at 1 k-point): 8 s (30 k-points) and 9 s (48 k-points) on 4 vCPUs (AMD EPYC).", "HSE06 single point with band energies (13 atoms, 30 k-points, bands at 6 k-points): 14 s on 16 vCPUs (AMD EPYC).", "HSE06 single point, 3 runs (cell with vacuum): from 23 s (26 atoms, 6 k-points) to 48 s (52 atoms, 4 k-points) on 16 vCPUs (AMD EPYC), summing to 97 s.", "Together these used 5.3 vCPU-hours.", "These runs were for 3 cuts of its faces together."]}}